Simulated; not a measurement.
{"formula": "Sr2Zn4In3Sn", "space_group": "P-4m2", "property": "orbital make-up of the electronic states", "method": {"name": "r²SCAN, with Löwdin's projections of the states", "program": "our DFT code", "known_error": "In our tests on 61 crystals, our DFT code and VASP agreed within 0.05 eV on a centre and 1 point on a share nine times in ten, but another choice of orbitals often changes a share by 10 to 60% of itself, and typically moves a centre by 0.1 eV, or by 0.3 for an early metal's d and 0.7 for a metal's p."}, "notes": ["Our DFT code projects the states on free atoms' orbitals, made orthogonal by Löwdin's method, and our own script averages over energy, so counts and shares are approximate.", "A shell's centre is the mean energy of the middle 80% of its filled states, over all its element's atoms, and its marks are the means around their 10% and 90% points. Its count includes its share of the bonds, so a formally empty shell has one too.", "In our tests against measurement (in arXiv:1505.05245 and arXiv:2007.11150), r²SCAN put the d states of Zn and Cd 1.6 to 3.2 eV too high.", "Energies are from the Fermi level, and states are counted down to −17 eV. A shell may have gaps between its marks, so its centre is a mean and needn't be a level. Weight in a distant band can pull a mark far out, and the centre too.", "Densities of states are of both spins, and are converged to about 5%, except beside narrow peaks and in dips. Those at the Fermi level are averaged over about 0.1 eV, so beside a steep edge they take in its tail.", "The rest of the states lies in shells that aren't named, such as most elements' outer s, or in no orbital, as between the atoms. Most metals' empty p shells aren't projected on, so their neighbours' counts and shares take in part of that weight.", "The empty d shell of Sr is projected on for the shares, and not for the counts.", "The d shell of Sr is wide enough to take in part of the neighbours' states, so its weight at the Fermi level can be too high.", "These states are calculated without spin–orbit coupling, which would split In 5p and Sn 5p."], "structure": {"cell": {"a": 4.575, "c": 11.481}, "sites": [["Sr", "2g", 0, 0.5, 0.2449], ["Zn", "1a", 0, 0, 0], ["Zn", "1b", 0.5, 0.5, 0], ["Zn", "2g", 0, 0.5, 0.6409], ["In", "1c", 0.5, 0.5, 0.5], ["In", "2g", 0, 0.5, 0.8706], ["Sn", "1d", 0, 0, 0.5]], "relaxed_in": "r²SCAN", "starting_structure": "a calculated one from the Alexandria database"}, "values": {"filled_shells": {"Zn 3d": {"electrons_per_atom": 10.0, "centre_eV": -7.53, "lower_mark_eV": -7.8, "upper_mark_eV": -7.3}, "In 5s": {"electrons_per_atom": 1.6, "centre_eV": -5.63, "lower_mark_eV": -8.3, "upper_mark_eV": -2.0}, "In 5p": {"electrons_per_atom": 3.1, "centre_eV": -2.31, "lower_mark_eV": -6.3, "upper_mark_eV": -0.5}, "Sn 5s": {"electrons_per_atom": 1.6, "centre_eV": -7.32, "lower_mark_eV": -9.7, "upper_mark_eV": -2.7}, "Sn 5p": {"electrons_per_atom": 3.3, "centre_eV": -2.93, "lower_mark_eV": -6.8, "upper_mark_eV": -0.7}}, "states_at_the_fermi_level_per_eV_per_atom": 0.34, "mean_states_per_eV_per_atom_in_ranges_from_the_fermi_level": {"−1.5 to 0 eV": 0.45, "−0.3 to 0 eV": 0.34, "0 to 0.3 eV": 0.37, "0 to 1.5 eV": 0.26}, "shares_at_the_fermi_level_percent": {"In 5p": 44, "Sr 4d": 22, "Sn 5p": 11, "In 5s": 5, "Sn 5s": 2, "Zn 3d": 1, "the rest": 15}, "states_at_the_fermi_level_per_eV_per_atom_of_its_element": {"Sr 4d": 0.37, "Zn 3d": 0.01, "In 5s": 0.059, "In 5p": 0.5, "Sn 5s": 0.075, "Sn 5p": 0.38}}, "ground_state": {"method": "r²SCAN", "program": "our DFT code", "energy_above_hull_meV_per_atom": 56, "magnetic_order": "none"}, "notes_on_the_results": {"notes": ["Within 1.5 eV of the Fermi level the density of states, per eV and atom and averaged over about 0.1 eV, is highest (0.55) at −1.05 eV. Within 1.5 eV of the Fermi level it is lowest (0.12) at +1.05 eV."]}, "run_times": {"this_property": ["Our DFT code, r²SCAN single point with density of states, 2 runs (10 atoms, 192 k-points, 1,176-point k-mesh for the density of states): 31 to 37 s each on 16 vCPUs (AMD EPYC).", "Of these, the runs added for the analysis of the shells (methods run: r²SCAN) used 9.9 vCPU-minutes.", "Of these, the runs added for the analysis of the Fermi level (methods run: r²SCAN) used 8.3 vCPU-minutes.", "A calculation may also rest on runs that weren't added for it."]}}